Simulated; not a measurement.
{"formula": "CoGaGe2", "space_group": "Cmcm", "property": "orbital make-up of the electronic states", "method": {"name": "r²SCAN, with Löwdin's projections of the states", "program": "our DFT code", "known_error": "In our tests on 61 crystals, our DFT code and VASP agreed within 0.05 eV on a centre and 1 point on a share nine times in ten, but another choice of orbitals often changes a share by 10 to 60% of itself, and typically moves a centre by 0.1 eV, or by 0.3 for an early metal's d and 0.7 for a metal's p."}, "notes": ["Our DFT code projects the states on free atoms' orbitals, made orthogonal by Löwdin's method, and our own script averages over energy, so counts and shares are approximate.", "A shell's centre is the mean energy of the middle 80% of its filled states, over all its element's atoms, and its marks are the means around their 10% and 90% points. Its count includes its share of the bonds, so a formally empty shell has one too.", "Energies are from the Fermi level, and states are counted down to −12 eV, or −17 for Ga 4s, Ga 4p, Ge 4s and Ge 4p. A shell may have gaps between its marks, so its centre is a mean and needn't be a level. Weight in a distant band can pull a mark far out, and the centre too.", "Densities of states are of both spins, and are converged to about 5%, except beside narrow peaks and in dips. Those at the Fermi level are averaged over about 0.1 eV, so beside a steep edge they take in its tail.", "The rest of the states lies in shells that aren't named, such as most elements' outer s, or in no orbital, as between the atoms. Most metals' empty p shells aren't projected on, so their neighbours' counts and shares take in part of that weight.", "The remaining notes are on the crystal's structure and ground state.", "r²SCAN puts the magnetic metals Cr, Fe and Co too low in energy beside many of their compounds, so one that has been made can seem unstable, most of all where that element is among its competing phases."], "structure": {"cell": {"a": 3.685, "b": 8.49, "c": 7.601}, "sites": [["Co", "4c", 0, 0.2139, 0.25], ["Ga", "4c", 0, 0.9273, 0.25], ["Ge", "8f", 0, 0.3566, 0.5462]], "relaxed_in": "r²SCAN", "starting_structure": "a calculated one from the Alexandria database"}, "values": {"filled_shells": {"Co 3d": {"electrons_per_atom": 8.0, "centre_eV": -2.26, "lower_mark_eV": -4.0, "upper_mark_eV": -1.1}, "Ga 4s": {"electrons_per_atom": 1.3, "centre_eV": -6.08, "lower_mark_eV": -10.5, "upper_mark_eV": -1.9}, "Ga 4p": {"electrons_per_atom": 1.8, "centre_eV": -5.21, "lower_mark_eV": -11.9, "upper_mark_eV": -1.5}, "Ge 4s": {"electrons_per_atom": 1.4, "centre_eV": -8.89, "lower_mark_eV": -12.7, "upper_mark_eV": -3.2}, "Ge 4p": {"electrons_per_atom": 2.7, "centre_eV": -4.76, "lower_mark_eV": -10.0, "upper_mark_eV": -1.4}}, "states_at_the_fermi_level_per_eV_per_atom": 0.32, "mean_states_per_eV_per_atom_in_ranges_from_the_fermi_level": {"−1.5 to 0 eV": 0.41, "−0.3 to 0 eV": 0.22, "0 to 0.3 eV": 0.52, "0 to 1.5 eV": 0.48}, "shares_at_the_fermi_level_percent": {"Co 3d": 52, "Ge 4s": 16, "Ge 4p": 15, "Ga 4p": 9, "Ga 4s": 6, "the rest": 2}, "states_at_the_fermi_level_per_eV_per_atom_of_its_element": {"Co 3d": 0.67, "Ga 4s": 0.078, "Ga 4p": 0.12, "Ge 4s": 0.1, "Ge 4p": 0.095}}, "ground_state": {"method": "r²SCAN", "program": "our DFT code", "energy_above_hull_meV_per_atom": 167, "magnetic_order": "none"}, "notes_on_the_results": {"notes": ["Within 1.5 eV of the Fermi level the density of states, per eV and atom and averaged over about 0.1 eV, is highest (1.00) at the lower end of that range. Within 1.5 eV of the Fermi level it is lowest (0.17) at −0.35 eV."]}, "run_times": {"this_property": ["Our DFT code, r²SCAN single point with density of states (8 atoms, 605 k-points, 3,249-point k-mesh for the density of states): 27 s on 16 vCPUs (AMD EPYC)."]}}